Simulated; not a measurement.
{"formula": "ScPd4Ga2Al", "space_group": "R-3m", "property": "Bader charges", "method": {"name": "r²SCAN, with Bader's analysis of the density", "program": "our DFT code", "known_error": "In our tests on over 100 crystals, our DFT code's and VASP's mean charges of an element differed by 0.01 e in the median, and by about 0.3 e at most, in perchlorates, where our DFT code's match a calculation with all the electrons."}, "notes": ["Sites are numbered by element in the order of the structure's list, and are given only where an element's atoms differ by 0.05 e or more.", "A Bader charge is not an oxidation state: in a salt it's usually smaller, and in an alloy it also counts how the atoms share the space.", "Our own script averages the atoms' charges, and gives any maximum of the density on a bond between two like atoms of a non-metal or metalloid to those atoms.", "Electrons between the atoms, as in an electride, count as an atom's unless the density has a maximum there."], "values": {"mean_charges_e": {"Sc": 1.63, "Pd": -1.03, "Ga": 0.32, "Al": 1.85}, "charges_of_unlike_sites_e": {"Pd1": -0.98, "Pd2": -1.08}, "mean_basin_volumes_Å3": {"Sc": 10.0, "Pd": 19.4, "Ga": 13.6, "Al": 6.6}}, "structure": {"cell": {"a": 4.405, "c": 21.661}, "sites": [["Sc", "3a", 0, 0, 0], ["Pd", "6c", 0, 0, 0.1295], ["Pd", "6c", 0, 0, 0.3839], ["Ga", "6c", 0, 0, 0.2529], ["Al", "3b", 0, 0, 0.5]], "relaxed_in": "r²SCAN", "starting_structure": "a calculated one from the Alexandria database"}, "ground_state": {"method": "r²SCAN", "program": "our DFT code", "energy_above_hull_meV_per_atom": 43, "magnetic_order": "none"}, "run_times": {"this_property": ["Our DFT code, r²SCAN single point with Bader charges (8 atoms, 864 k-points): 28 s on 4 vCPUs (AMD EPYC)."]}}